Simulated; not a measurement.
{"formula": "Ba2MgGa2P4", "space_group": "C2/m", "property": "lattice thermal conductivity", "of": {"temperature_K": 300}, "method": {"name": "the phonons' Boltzmann equation with three-phonon, four-phonon and isotope scattering, and wave-like tunnelling between branches, on forces from r²SCAN", "program": "The DFT code, phono3py 4.13 and FourPhonon 1.3, with our own scripts for the force constants", "known_error": "In our test of r²SCAN near 300 K on 7 crystals with such strongly damped phonons, it was typically a factor of 1.4 from the measured value, and mostly too low."}, "notes": ["The crystal is taken as perfectly ordered, and any mixing of its elements on one kind of site, as in a solid solution, would usually lower the conductivity, and greatly if their masses differ widely.", "The conductivity is a mean over directions, for the perfect lattice as it is at 0 K, whether or not that survives to this temperature.", "The force constants were fitted to the forces in 158 randomly displaced supercells, with Born charges found by perturbation theory with r²SCAN.", "The strongest bonds set the cubic forces' share, which says little of a loosely held atom.", "The carriers' medians are weighted by the heat that each mode carries, and that of the free path needn't be the product of the other two. These medians follow whichever modes still carry the heat, so more scattering can raise them.", "The carriers' speed along a direction is only its part that way, and the figures that name no direction are of the mean.", "Branches are counted from the lowest at each wavevector.", "The phonons' mesh has 1,350 wavevectors, and a listed mode's share of the heat is that of all its equivalent wavevectors together. The modes nearest Γ also stand for the longer waves that the mesh misses, so their shares, and those of the lowest frequencies, depend on the mesh. The four-phonon rates are sampled at random, so the lifetime and share of a mode that is scattered mostly that way can be far off.", "Tunnelling between branches is in the conductivity, and is left out of the shares of the heat and of the medians.", "Wavevectors q are in the reciprocal axes of the conventional cell."], "caution": "Some of these results are doubtful; see the notes after them.", "values": {"conductivity_W_per_m_K": 1.8, "conductivity_by_axis_W_per_m_K": {"a": 1.3, "b": 2.6, "c": 1.4}, "principal_conductivities_W_per_m_K": [1.2, 1.5, 2.6], "isotopically_pure_conductivity_W_per_m_K": 1.8, "conductivity_in_100_nm_grains_W_per_m_K": 1.3, "conductivity_by_axis_within_one_100_nm_grain_W_per_m_K": {"a": 0.97, "b": 2.1, "c": 0.9}, "frequency_below_which_heat_is_carried_in_100_nm_grains_cm-1": {"50%": 57, "90%": 190}, "percent_of_heat_by_the_lowest_three_branches_in_100_nm_grains": 53, "lattice_thermal_diffusivity_mm2_per_s": 1.1, "isochoric_heat_capacity_MJ_per_m3_K": 1.62, "heat_carriers": {"median_free_path_nm": 20, "median_speed_km_per_s": 2.4, "median_lifetime_ps": 8.2, "percent_of_heat_capacity_that_carries_half_the_heat": 0.7}, "heat_carriers_along_the_best_direction": {"median_speed_km_per_s": 1.8, "median_lifetime_ps": 4.6, "percent_of_heat_capacity_that_carries_half_the_heat": 1.3}, "heat_carriers_along_the_worst_direction": {"median_speed_km_per_s": 1.6, "median_lifetime_ps": 12, "percent_of_heat_capacity_that_carries_half_the_heat": 0.28}, "frequency_below_which_heat_is_carried_cm-1": {"50%": 43, "90%": 166}, "percent_of_heat_by_frequency_cm-1": {"0 to 50": 57, "50 to 100": 23, "100 to 150": 9, "150 to 200": 5, "200 to 250": 1, "250 to 300": 3, "over 300": 3}, "percent_of_heat_by_branch": {"1": 14, "2": 27, "3": 24, "4": 5, "5": 4, "6": 2, "7 to 27": 24}, "modes_that_carry_the_most_heat": [{"branch": 3, "at": "q = (0, 1/15, 0)", "equivalent_wavevectors": 2, "frequency_cm-1": 30, "speed_km_per_s": 5.1, "lifetime_ps": 52, "percent_of_heat": 5.2}, {"branch": 2, "at": "q = (0, 1/15, 1/9)", "equivalent_wavevectors": 4, "frequency_cm-1": 23, "speed_km_per_s": 2.9, "lifetime_ps": 65, "percent_of_heat": 3.2}, {"branch": 3, "at": "q = (0, 0, 1/9)", "equivalent_wavevectors": 2, "frequency_cm-1": 26, "speed_km_per_s": 4.9, "lifetime_ps": 38, "percent_of_heat": 3.0}, {"branch": 3, "at": "q = (1/5, 0, 0)", "equivalent_wavevectors": 2, "frequency_cm-1": 19, "speed_km_per_s": 4.3, "lifetime_ps": 38, "percent_of_heat": 1.9}, {"branch": 3, "at": "q = (1/5, 0, −1/9)", "equivalent_wavevectors": 2, "frequency_cm-1": 26, "speed_km_per_s": 4.4, "lifetime_ps": 28, "percent_of_heat": 1.7}, {"branch": 3, "at": "q = (0, 1/15, 1/9)", "equivalent_wavevectors": 4, "frequency_cm-1": 37, "speed_km_per_s": 4.5, "lifetime_ps": 14, "percent_of_heat": 1.6}, {"branch": 2, "at": "q = (1/5, 1/15, 0)", "equivalent_wavevectors": 4, "frequency_cm-1": 21, "speed_km_per_s": 2.7, "lifetime_ps": 34, "percent_of_heat": 1.5}, {"branch": 2, "at": "q = (1/5, 0, −1/9)", "equivalent_wavevectors": 2, "frequency_cm-1": 15, "speed_km_per_s": 2.6, "lifetime_ps": 70, "percent_of_heat": 1.5}], "heat_capacity_weighted_anharmonic_linewidth_percent_of_frequency": 4.3, "that_linewidth_without_four_phonon_scattering_percent": 2.8, "cubic_forces_at_classical_thermal_displacements_percent_of_harmonic": 20, "four_phonon_percent_of_heat_carrying_phonons_scattering": 21, "tunnelling_percent_of_conductivity": 10}, "structure": {"cell": {"a": 15.57, "b": 3.944, "c": 7.37, "beta": 108.85}, "sites": [["Ba", "4i", 0.1223, 0, 0.5443], ["Mg", "2a", 0, 0, 0], ["Ga", "4i", 0.3335, 0, 0.0152], ["P", "4i", 0.214, 0, 0.1839], ["P", "4i", 0.4794, 0, 0.2307]], "relaxed_in": "r²SCAN", "starting_structure": "a calculated one from the Alexandria database"}, "ground_state": {"method": "r²SCAN", "program": "dft", "energy_above_hull_meV_per_atom": 72, "magnetic_order": "none"}, "notes_on_the_results": {"notes": ["The direction of the lowest principal value lies 27° from a.", "The conductivity would be 33% higher without four-phonon scattering, and unchanged in the relaxation-time approximation.", "Our own correction for the longest sound waves, which phono3py's mesh samples poorly, gives 12% of the conductivity.", "The grains' walls are taken to scatter every phonon. The conductivity in grains includes 0.18 W/(m K) of tunnelling, which was calculated again with the walls' scattering added to the modes' widths. The values by axis within one grain include tunnelling.", "Tunnelling isn't calculated again for the mean values without four-phonon scattering and with one isotope of each element, but is held at 0.18 W/(m K).", "By the fitted force constants, the lowest optical mode at Γ is 51 cm⁻¹, moving the atoms mostly along b, with 98% of its kinetic energy on Ba; and the lowest mode of the waves that double the cell, at q = (0, 0, 1/2), is 39 cm⁻¹, moving the atoms mostly along b, with 59% of its kinetic energy on Ba, 22% on Ga and 16% on P. Under 40 cm⁻¹ the fit can be off by tens of cm⁻¹, and can hide a weak instability. A mode can be low because its atoms are heavy, so these shares needn't show which atom is held most loosely.", "At 300 K its phonons are strongly damped. Heat then also shifts their frequencies, which is left out, and can change the value by a third or more.", "A separate calculation of its harmonic spectrum, by frozen waves, found no imaginary mode at its own wavevectors.", "The remaining notes are on the crystal's structure and ground state.", "At its size, the gap in r²SCAN is typically 20 to 40% too narrow, by our tests, and can be under half the real one."]}, "run_times": {"this_property": ["Drawing of randomly displaced supercells: 1 s on 4 vCPUs (Intel Xeon).", "r²SCAN single point, 74 runs: from 6 s (45 atoms, 6 k-points) to 19 s (45 atoms, 10 k-points) on 16 vCPUs (AMD EPYC), summing to 14 min.", "r²SCAN single point, 88 runs: from 11 s (27 atoms, 2×2×2 k-mesh) to 25 s (36 atoms, 2×2×2 k-mesh) on 4 vCPUs (AMD EPYC), summing to 27 min.", "r²SCAN DFPT permittivity and Born charges with their ground state (9 atoms, 135 k-points, 450-point k-mesh for the density and further k-points of its own for the field's response): 1.7 min on 16 vCPUs (AMD EPYC).", "phono3py and FourPhonon, phonon Boltzmann transport with three-phonon scattering and randomly sampled four-phonon processes, after a fit of force constants to given forces (9 atoms, 1,350 three-phonon q-points): 7.5 min on 16 vCPUs (AMD EPYC).", "Together these used 8.0 vCPU-hours."]}}